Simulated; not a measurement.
{"formula": "Sr2Pt3AuGe4", "space_group": "P-4m2", "property": "relaxed structure and formation energy", "method": {"name": "r²SCAN", "program": "our DFT code", "known_error": "On alloys and other crystals with few anions or none in our tests, it missed measured formation enthalpies by 0.05 eV per atom and volumes by 1.5% on average. Its competing phases and elements may have used any of our builds. Put on one zero, their energies agreed within 0.13 meV per atom in nine of ten, but about one magnetic run in fifty ended in another state."}, "notes": ["A learned potential took the relaxation's first steps, and DFT finished it. No distortion of lower symmetry was looked for, except any that an order of spins or orbitals brings, so the crystal may be unstable against one.", "The values with spin–orbit coupling rest on a further run, with no atom moved. All the others leave it out. In our tests on six compounds, our DFT code and VASP differed by 0.01 eV per atom on average in the coupling's effect on the formation energy.", "The hull is built from a list of measured and predicted phases of these elements, in the same method. Most of those were relaxed by a learned potential and then loosely by DFT, which in a few left the potential's cell as it was.", "In our tests the cohesive energies of 22 transition metals missed by 0.4 eV per atom on average, and a compound carries its elements' errors in proportion.", "The states at the Fermi level are averaged over about 0.1 eV.", "A label such as Pt1 counts that element's sites, in the structure's order.", "The formation energy is relative to fcc Sr (ferromagnetic in r²SCAN, unlike the real metal; the moments lower that metal by about 8 meV per Sr atom), fcc Pt, fcc Au and diamond Ge.", "Our list of phases has no other structure of this formula, so none was compared."], "structure": {"cell": {"a": 4.467, "c": 10.054}, "sites": [["Sr", "2g", 0, 0.5, 0.2539], ["Pt", "1a", 0, 0, 0], ["Pt", "2g", 0, 0.5, 0.6183], ["Au", "1b", 0.5, 0.5, 0], ["Ge", "1c", 0.5, 0.5, 0.5], ["Ge", "1d", 0, 0, 0.5], ["Ge", "2g", 0, 0.5, 0.8682]], "relaxed_in": "r²SCAN", "before_relaxation": {"source": "a calculated one from the Alexandria database", "space_group": "P-4m2", "cell": {"a": 4.492, "c": 10.207}, "sites": [["Sr", "2g", 0, 0.5, 0.2538], ["Pt", "1a", 0, 0, 0], ["Pt", "2g", 0, 0.5, 0.6206], ["Au", "1b", 0.5, 0.5, 0], ["Ge", "1c", 0.5, 0.5, 0.5], ["Ge", "1d", 0, 0, 0.5], ["Ge", "2g", 0, 0.5, 0.8686]]}}, "values": {"formation_energy_eV_per_atom": -0.768, "energy_above_hull_meV_per_atom": 6, "cohesive_energy_eV_per_atom": 4.73, "band_gap_eV": 0.0, "states_at_fermi_level_per_eV_per_atom": 0.4, "unenhanced_sommerfeld_coefficient_mJ_per_K2_per_mol_of_atoms": 0.95, "density_g_per_cm3": 10.33, "volume_Å3_per_atom": 20.06, "magnetic_order": "none", "formation_energy_with_spin_orbit_eV_per_atom": -0.758, "band_gap_with_spin_orbit_eV": 0.0, "states_at_fermi_level_with_spin_orbit_per_eV_per_atom": 0.4, "dimensions_of_bonding": 3, "is_polar": false, "nearest_neighbours_Å": {"Pt–Ge": 2.51, "Au–Ge": 2.6, "Sr–Ge": 3.33}, "neighbours": {"Sr": "8 Ge (4 at 3.33 and 4 at 3.39 Å), 6 Pt (2 at 3.39 and 4 at 3.41 Å) and 2 Au at 3.39 Å [1 more Ge at 3.88 Å]", "Pt1": "4 Ge at 2.60 Å, 4 Au at 3.16 Å and 4 Sr at 3.39 Å", "Pt2": "5 Ge (1 at 2.51 and 4 at 2.53 Å) and 4 Sr at 3.41 Å", "Au": "4 Ge at 2.60 Å, 4 Pt at 3.16 Å and 4 Sr at 3.39 Å", "Ge1 and Ge2": "4 Pt at 2.53 Å, 4 Ge at 3.16 Å and 4 Sr at 3.33 Å", "Ge3": "3 Pt (1 at 2.51 and 2 at 2.60 Å), 2 Au at 2.60 Å and 4 Sr at 3.39 Å [1 more Sr at 3.88 Å]"}, "shortest_distances_of_other_pairs_Å": {"Pt–Pt": 3.95}, "lowest_mixture_of_other_formulas": [{"formula": "SrPt2Ge2", "space_group": "P2_1/c", "share_of_atoms": 0.667, "formation_energy_eV_per_atom": -0.858, "structure_is_by_analogy": true}, {"formula": "SrAu3Ge", "space_group": "P4/nmm", "share_of_atoms": 0.167, "formation_energy_eV_per_atom": -0.554, "structure_is_from": "the Materials Project"}, {"formula": "SrPtGe3", "space_group": "I4mm", "share_of_atoms": 0.167, "formation_energy_eV_per_atom": -0.657, "structure_is_from": "the Materials Project"}], "energy_above_that_mixture_meV_per_atom": 6}, "notes_on_the_results": {"notes": ["The relaxed crystal is itself among the listed phases, one from Alexandria.", "No lower state came from starting with parallel spins."]}, "run_times": {"relaxation_and_ground_state": ["The learned potential PET-MAD, first guess at the structure, which DFT may not use (10 atoms): 13 s on 4 vCPUs (Intel Xeon).", "Our DFT code, r²SCAN single point, 5 runs (10 atoms): from 15 s (192 k-points, light settings) to 29 s (432 k-points) on 4 vCPUs (AMD EPYC), summing to 1.9 min.", "Our DFT code, r²SCAN relaxation, 2 runs (10 atoms, 4 steps): 13 s (196 k-points) and 19 s (432 k-points) on 16 vCPUs (AMD EPYC).", "Our DFT code, r²SCAN single point with band energies (10 atoms, 256 k-points, bands at 115 k-points): 17 s on 16 vCPUs (AMD EPYC).", "Our DFT code, r²SCAN single point with density of states (10 atoms, 147 k-points, 1,176-point k-mesh for the density of states): 16 s on 16 vCPUs (AMD EPYC).", "Our DFT code, r²SCAN+SOC single point with density of states (10 atoms, 147 k-points, 1,176-point k-mesh for the density of states): 44 s on 16 vCPUs (AMD EPYC).", "Together these used 37 vCPU-minutes."]}}